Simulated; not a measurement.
{"formula": "Ba2CrCl6", "space_group": "P2_1/c", "property": "effective masses", "method": {"name": "r²SCAN+U+rVV10 without spin–orbit coupling or phonons, as the bare bands' conductivity masses, averaged over each edge's carriers at 300 K", "program": "The DFT code and BoltzTraP2 26.3.1"}, "notes": ["A carrier's mass is the harmonic mean over directions.", "The distance to the next band is the least at one k-point, among the states within 0.1 eV of the edge.", "A density-of-states mass is that of one band with both spins which would hold as many carriers.", "The moments are held in their order, which a real crystal may have lost at 300 K. Another order, even of nearly the same energy, can halve or double a heavy mass.", "These masses can depend strongly on the U, and with the same U two codes differed by a quarter in one of our tests. Real carriers in such a crystal may hop as small polarons, which are left out.", "The remaining notes are on the crystal's structure and ground state.", "In our tests on five chlorides and bromides, the gap in r²SCAN with a U was up to 1.5 eV too narrow.", "r²SCAN+U+rVV10 can choose the wrong magnetic order, or give one to a crystal that really has none."], "caution": "Some of these results are doubtful; see the notes after them.", "values": {"electron_mass_mₑ": 22, "electron_masses_by_direction_mₑ": {"at 10° from c": 14, "along b": 24, "at 10° from the normal to the bc plane": 42}, "electron_density_of_states_mass_mₑ": 7.9, "effective_density_of_conduction_states_at_300_K_per_cm3": 5.6e+20, "conduction_bottom_at": "Γ", "distance_to_the_next_conduction_band_of_its_spin_eV": 0.0, "distance_to_the_conduction_bottom_of_the_other_spin_eV": 1.63, "hole_mass_mₑ": 34, "hole_masses_by_direction_mₑ": {"at 18° from a": 27, "along b": 34, "at 18° from the normal to the ab plane": 46}, "hole_density_of_states_mass_mₑ": 8.3, "effective_density_of_valence_states_at_300_K_per_cm3": 6e+20, "valence_top_at": "Γ", "distance_to_the_next_valence_band_of_its_spin_eV": 0.0, "distance_to_the_valence_top_of_the_other_spin_eV": 2.27}, "structure": {"cell": {"a": 6.395, "b": 8.212, "c": 11.278, "beta": 122.89}, "sites": [["Ba", "4e", 0.2902, 0.1111, 0.7366], ["Cr", "2a", 0, 0, 0], ["Cl", "4e", 0.161, 0.0187, 0.2466], ["Cl", "4e", 0.2163, 0.6914, 0.0525], ["Cl", "4e", 0.3597, 0.1514, 0.0409]], "relaxed_in": "r²SCAN+U+rVV10 (U = 1 eV on Cr)", "starting_structure": "a calculated one from the Alexandria database"}, "ground_state": {"method": "r²SCAN+U+rVV10", "program": "dft", "energy_above_hull_meV_per_atom": 1, "magnetic_order": "ferromagnetic", "kind_of_order_is_decided_in_this_method": false}, "notes_on_the_results": {"notes": ["The gap of these bands, 1.74 eV, is well under HSE06's, 3.44, but HSE06 can overstate the gaps of such compounds, so either may be the nearer.", "A check of the slopes at some points suggests that the interpolation makes the holes about 9% too heavy.", "The remaining notes are on the crystal's structure and ground state.", "The magnetic order is undecided, since the lowest states are too close to rank with confidence."], "on_the_method": {"known_error": "We have no test on magnets or on bands as narrow as its electrons' and holes', whose masses depend strongly on the functional and the U, and whose real carriers often hop as small polarons."}}, "run_times": {"this_property": ["r²SCAN+U+rVV10 single point with band energies, 5 runs (18 atoms, 96 k-points, spin-polarised): from 34 s (bands at 12 k-points) to 3.1 min (bands at 320 k-points) on 16 vCPUs (Intel Xeon), summing to 8.0 min.", "BoltzTraP2, band interpolation and Boltzmann transport (18 atoms, 4 bands, 124 irreducible k-points): 3 s on 4 vCPUs (AMD EPYC).", "Together these used 2.1 vCPU-hours."]}}